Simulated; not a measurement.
{"formula": "Ir5InGa4", "space_group": "P4/mmm", "property": "relaxed structure and formation energy", "method": {"name": "r²SCAN", "program": "our DFT code", "known_error": "On alloys and other crystals with few anions or none in our tests, it missed measured formation enthalpies by 0.05 eV per atom and volumes by 1.5% on average. Its competing phases and elements may have used any of our builds. Put on one zero, their energies agreed within 0.13 meV per atom in nine of ten, but about one magnetic run in fifty ended in another state."}, "notes": ["A learned potential took the relaxation's first steps, and DFT finished it. No distortion of lower symmetry was looked for, except any that an order of spins or orbitals brings, so the crystal may be unstable against one.", "The values with spin–orbit coupling rest on a further run, with no atom moved. All the others leave it out. In our tests on six compounds, our DFT code and VASP differed by 0.01 eV per atom on average in the coupling's effect on the formation energy.", "The hull is built from a list of measured and predicted phases of these elements, in the same method. Most of those were relaxed by a learned potential and then loosely by DFT, which in a few left the potential's cell as it was.", "In our tests the cohesive energies of 22 transition metals missed by 0.4 eV per atom on average, and a compound carries its elements' errors in proportion.", "The states at the Fermi level are averaged over about 0.1 eV.", "A label such as Ir1 counts that element's sites, in the structure's order.", "The formation energy is relative to fcc Ir, tetragonal In and α-Ga.", "Our list of phases has no other structure of this formula, so none was compared."], "structure": {"cell": {"a": 2.999, "c": 16.063}, "sites": [["Ir", "1a", 0, 0, 0], ["Ir", "2g", 0, 0, 0.1889], ["Ir", "2g", 0, 0, 0.3789], ["In", "1d", 0.5, 0.5, 0.5], ["Ga", "2h", 0.5, 0.5, 0.096], ["Ga", "2h", 0.5, 0.5, 0.2893]], "relaxed_in": "r²SCAN", "before_relaxation": {"source": "a calculated one from the Alexandria database", "space_group": "P4/mmm", "cell": {"a": 3.028, "c": 16.263}, "sites": [["Ir", "1a", 0, 0, 0], ["Ir", "2g", 0, 0, 0.1894], ["Ir", "2g", 0, 0, 0.3798], ["In", "1d", 0.5, 0.5, 0.5], ["Ga", "2h", 0.5, 0.5, 0.0962], ["Ga", "2h", 0.5, 0.5, 0.2898]]}}, "values": {"formation_energy_eV_per_atom": -0.394, "energy_above_hull_meV_per_atom": 7, "cohesive_energy_eV_per_atom": 5.33, "band_gap_eV": 0.0, "states_at_fermi_level_per_eV_per_atom": 0.28, "unenhanced_sommerfeld_coefficient_mJ_per_K2_per_mol_of_atoms": 0.66, "density_g_per_cm3": 15.57, "volume_Å3_per_atom": 14.45, "magnetic_order": "none", "formation_energy_with_spin_orbit_eV_per_atom": -0.367, "band_gap_with_spin_orbit_eV": 0.0, "states_at_fermi_level_with_spin_orbit_per_eV_per_atom": 0.28, "dimensions_of_bonding": 3, "is_polar": false, "nearest_neighbours_Å": {"Ir–Ga": 2.56, "Ir–In": 2.88}, "neighbours": {"Ir1": "8 Ga at 2.62 Å and 6 Ir (4 at 3.00 and 2 at 3.03 Å)", "Ir2": "8 Ga (4 at 2.59 and 4 at 2.66 Å) and 6 Ir (4 at 3.00, 1 at 3.03 and 1 at 3.05 Å)", "Ir3": "4 Ga at 2.56 Å, 4 In at 2.88 Å and 5 Ir (4 at 3.00 and 1 at 3.05 Å)", "In": "8 Ir at 2.88 Å and 4 In at 3.00 Å", "Ga1": "8 Ir (4 at 2.59 and 4 at 2.62 Å) and 6 Ga (4 at 3.00, 1 at 3.08 and 1 at 3.11 Å)", "Ga2": "8 Ir (4 at 2.56 and 4 at 2.66 Å) and 4 Ga at 3.00 Å"}, "shortest_distances_of_other_pairs_Å": {"In–Ga": 3.38}, "lowest_mixture_of_other_formulas": [{"formula": "IrGa", "space_group": "C2/m", "share_of_atoms": 0.7, "formation_energy_eV_per_atom": -0.441, "structure_is_by_analogy": true}, {"formula": "Ir2In2Ga", "space_group": "Immm", "share_of_atoms": 0.25, "formation_energy_eV_per_atom": -0.368, "structure_is_from": "Alexandria"}, {"formula": "Ir", "share_of_atoms": 0.05}], "energy_above_that_mixture_meV_per_atom": 7}, "notes_on_the_results": {"notes": ["The IrGa in the mixture lies 11 meV per atom below a measured form, which is in space group Pm-3m (COD 1523837).", "The relaxed crystal is itself among the listed phases, one from Alexandria.", "No lower state came from starting with parallel spins.", "Its electrons could fill whole bands, but these overlap the next by at least 1.91 eV."]}, "run_times": {"relaxation_and_ground_state": ["The learned potential PET-MAD, first guess at the structure, which DFT may not use (10 atoms): 12 s on 4 vCPUs (AMD EPYC).", "Our DFT code, r²SCAN single point, 5 runs (10 atoms): from 10 s (64 k-points, spin-polarised) to 19 s (288 k-points, spin-polarised, light settings) on 4 vCPUs (AMD EPYC), summing to 73 s.", "Our DFT code, r²SCAN relaxation, 2 runs (10 atoms): 8 s (288 k-points, 6 steps) and 13 s (576 k-points, 4 steps) on 16 vCPUs (AMD EPYC).", "Our DFT code, r²SCAN single point with band energies (10 atoms, 324 k-points, bands at 169 k-points): 9 s on 16 vCPUs (AMD EPYC).", "Our DFT code, r²SCAN single point with density of states (10 atoms, 162 k-points, 1,296-point k-mesh for the density of states): 23 s on 4 vCPUs (AMD EPYC).", "Our DFT code, r²SCAN+SOC single point with density of states (10 atoms, 162 k-points, 1,296-point k-mesh for the density of states): 30 s on 16 vCPUs (AMD EPYC).", "Together these used 23 vCPU-minutes."]}}